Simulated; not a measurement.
{"series": "Crystals in I4/mmm with 1 Ba, 2 Rh and 2 X in the primitive cell: Hall coefficients", "what_changes": "the element X, and at times its site or the structure's type", "about": "These values are gathered from the members' own records, and the series may have further members that aren't given here. A pair of members is compared in the methods that have both. The methods disagree on it if two put it in opposite orders, each by more than any stated margin, and it's otherwise too close to tell if one is within that margin. Signs are counted likewise. A percentage is null where the mean size is within the margin. Agreement between methods doesn't show that they're right.", "quantities": [{"quantity": "the mean weak-field Hall coefficient at 295 K, for equal mean free paths, in 1e-10 m³/C", "methods_and_checks": ["Plane-wave PAW DFT, on perfect crystals at zero pressure, some of which may really be disordered, or stable only at another pressure or temperature. The main method is r²SCAN. Every method takes the main one's 0 K lattice. The transport is semiclassical, and the scattering isn't calculated: all states are assumed to have equal paths. The mean is a third of the Hall tensor's trace, and is negative for electrons. Our Hall coefficients missed their lab check, which was fixed beforehand for equal paths. In 15 nonmagnetic compounds at room temperature, two of them silicides and none an aluminide, the main method's differed from the measured ones by a median 59%, with one sign wrong, and 5 of 14 elements' signs were wrong too. For equal times the compounds' differed by 57%, with no sign wrong. With the phonons' own scattering they differed by 39%, with no sign wrong, in the 14 that gave a value. Most of the measurements are of films or were read off figures, and three doubtful ones were left out. Other studies of three of our worst misses, which we looked for only afterwards, differ from those used by up to tenfold and lie nearer to ours, so these figures may overstate our errors up to twofold."], "members": [{"member": "BaRh2B2 (I4/mmm)", "note": "The mean Hall coefficient's sign depends on the scattering: r²SCAN's for equal paths is the opposite of that for equal times, and so may be wrong. In r²SCAN its bands' parts of the mean Hall coefficient for equal paths nearly cancel, so unequal scattering could change even its sign.", "r²SCAN": 1.96, "PBEsol": 3.15, "LAK": 0.937, "HSE06": 2.83, "r²SCAN with spin–orbit coupling": 1.98}, {"member": "BaRh2P2 (I4/mmm)", "note": "In HSE06 the program warned of a possible lower state, with a gap or unpaired spins, though true metals can get that warning too. None was searched for. For a field along at least one axis, the Hall coefficient's sign depends on the scattering.", "r²SCAN": -1.21, "PBEsol": -1.06, "LAK": -1.47, "HSE06": -0.606, "r²SCAN with spin–orbit coupling": -1.11}, {"member": "BaRh2Ge2 (I4/mmm)", "note": "The mean Hall coefficient's sign depends on the scattering: r²SCAN's for equal paths is the opposite of that for equal times, and so may be wrong. In r²SCAN its bands' parts of the mean Hall coefficient for equal paths nearly cancel, so unequal scattering could change even its sign.", "r²SCAN": -1.08, "PBEsol": -1.06, "LAK": -0.7, "HSE06": 2.21, "r²SCAN with spin–orbit coupling": -1.09}, {"member": "BaRh2As2 (I4/mmm)", "note": "In HSE06 the program warned of a possible lower state, with a gap or unpaired spins, though true metals can get that warning too. None was searched for. The mean Hall coefficient's sign depends on the scattering: r²SCAN's for equal paths is the opposite of that for equal times, and so may be wrong.", "r²SCAN": -0.729, "PBEsol": -0.695, "LAK": -0.878, "HSE06": 0.419, "r²SCAN with spin–orbit coupling": -0.596}], "agreement": {"margin": 0.05, "all methods": {"on_each_member's_sign": {"agree": 2, "disagree": 2}, "on_each_pair's_order": {"agree": 4, "disagree": 1, "too_close_to_tell": 1}}, "PBEsol against r²SCAN": {"on_each_member's_sign": {"agree": 4, "disagree": 0}, "on_each_pair's_order": {"agree": 5, "disagree": 0, "too_close_to_tell": 1}, "mean_difference": 0.348, "mean_absolute_difference_as_percent_of_the_mean_size": 28.0, "mean_absolute_difference_in_changes_between_members_as_percent_of_their_mean_size": 36.8}, "LAK against r²SCAN": {"on_each_member's_sign": {"agree": 4, "disagree": 0}, "on_each_pair's_order": {"agree": 5, "disagree": 1}, "mean_difference": -0.263, "mean_absolute_difference_as_percent_of_the_mean_size": 36.4, "mean_absolute_difference_in_changes_between_members_as_percent_of_their_mean_size": 43.8}, "HSE06 against r²SCAN": {"on_each_member's_sign": {"agree": 2, "disagree": 2}, "on_each_pair's_order": {"agree": 5, "disagree": 1}, "mean_difference": 1.48, "mean_absolute_difference_as_percent_of_the_mean_size": 118.7, "mean_absolute_difference_in_changes_between_members_as_percent_of_their_mean_size": 84.5}, "r²SCAN with spin–orbit coupling against r²SCAN": {"on_each_member's_sign": {"agree": 4, "disagree": 0}, "on_each_pair's_order": {"agree": 5, "disagree": 0, "too_close_to_tell": 1}, "mean_difference": 0.0607, "mean_absolute_difference_as_percent_of_the_mean_size": 5.3, "mean_absolute_difference_in_changes_between_members_as_percent_of_their_mean_size": 5.2}}}, {"quantity": "the mean weak-field Hall coefficient at 295 K, for equal relaxation times, in 1e-10 m³/C", "methods_and_checks": ["Plane-wave PAW DFT, on perfect crystals at zero pressure, some of which may really be disordered, or stable only at another pressure or temperature. The main method is r²SCAN. Every method takes the main one's 0 K lattice. The transport is semiclassical, and the scattering isn't calculated: all states are assumed to have equal times. The mean is a third of the Hall tensor's trace, and is negative for electrons. Our Hall coefficients missed their lab check, which was fixed beforehand for equal paths. In 15 nonmagnetic compounds at room temperature, two of them silicides and none an aluminide, the main method's differed from the measured ones by a median 59%, with one sign wrong, and 5 of 14 elements' signs were wrong too. For equal times the compounds' differed by 57%, with no sign wrong. With the phonons' own scattering they differed by 39%, with no sign wrong, in the 14 that gave a value. Most of the measurements are of films or were read off figures, and three doubtful ones were left out. Other studies of three of our worst misses, which we looked for only afterwards, differ from those used by up to tenfold and lie nearer to ours, so these figures may overstate our errors up to twofold."], "members": [{"member": "BaRh2B2 (I4/mmm)", "note": "The mean Hall coefficient's sign depends on the scattering: r²SCAN's for equal paths is the opposite of that for equal times, and so may be wrong. In r²SCAN its bands' parts of the mean Hall coefficient for equal paths nearly cancel, so unequal scattering could change even its sign.", "r²SCAN": -0.913, "PBEsol": 0.574, "LAK": -1.56, "HSE06": -1.63, "r²SCAN with spin–orbit coupling": -1.39}, {"member": "BaRh2P2 (I4/mmm)", "note": "In HSE06 the program warned of a possible lower state, with a gap or unpaired spins, though true metals can get that warning too. None was searched for. For a field along at least one axis, the Hall coefficient's sign depends on the scattering.", "r²SCAN": -0.057, "PBEsol": -0.014, "LAK": -0.189, "HSE06": -0.011, "r²SCAN with spin–orbit coupling": -0.16}, {"member": "BaRh2Ge2 (I4/mmm)", "note": "The mean Hall coefficient's sign depends on the scattering: r²SCAN's for equal paths is the opposite of that for equal times, and so may be wrong. In r²SCAN its bands' parts of the mean Hall coefficient for equal paths nearly cancel, so unequal scattering could change even its sign.", "r²SCAN": 3.0, "PBEsol": 2.87, "LAK": 3.6, "HSE06": 5.7, "r²SCAN with spin–orbit coupling": 2.9}, {"member": "BaRh2As2 (I4/mmm)", "note": "In HSE06 the program warned of a possible lower state, with a gap or unpaired spins, though true metals can get that warning too. None was searched for. The mean Hall coefficient's sign depends on the scattering: r²SCAN's for equal paths is the opposite of that for equal times, and so may be wrong.", "r²SCAN": 0.209, "PBEsol": 0.179, "LAK": 0.094, "HSE06": 0.329, "r²SCAN with spin–orbit coupling": 0.205}], "agreement": {"margin": 0.05, "all methods": {"on_each_member's_sign": {"agree": 2, "disagree": 1, "too_close_to_tell": 1}, "on_each_pair's_order": {"agree": 4, "disagree": 2}}, "PBEsol against r²SCAN": {"on_each_member's_sign": {"agree": 2, "disagree": 1, "too_close_to_tell": 1}, "on_each_pair's_order": {"agree": 4, "disagree": 2}, "mean_difference": 0.343, "mean_absolute_difference_as_percent_of_the_mean_size": 40.4, "mean_absolute_difference_in_changes_between_members_as_percent_of_their_mean_size": 41.0}, "LAK against r²SCAN": {"on_each_member's_sign": {"agree": 4, "disagree": 0}, "on_each_pair's_order": {"agree": 6, "disagree": 0}, "mean_difference": -0.0735, "mean_absolute_difference_as_percent_of_the_mean_size": 35.8, "mean_absolute_difference_in_changes_between_members_as_percent_of_their_mean_size": 31.3}, "HSE06 against r²SCAN": {"on_each_member's_sign": {"agree": 3, "disagree": 0, "too_close_to_tell": 1}, "on_each_pair's_order": {"agree": 6, "disagree": 0}, "mean_difference": 0.537, "mean_absolute_difference_as_percent_of_the_mean_size": 85.7, "mean_absolute_difference_in_changes_between_members_as_percent_of_their_mean_size": 86.0}, "r²SCAN with spin–orbit coupling against r²SCAN": {"on_each_member's_sign": {"agree": 4, "disagree": 0}, "on_each_pair's_order": {"agree": 6, "disagree": 0}, "mean_difference": -0.171, "mean_absolute_difference_as_percent_of_the_mean_size": 16.4, "mean_absolute_difference_in_changes_between_members_as_percent_of_their_mean_size": 11.8}}}, {"quantity": "the transverse magnetoresistance at 295 K, in 10 T and for a path of 10 nm, in %", "methods_and_checks": ["Plane-wave PAW DFT, on perfect crystals at zero pressure, some of which may really be disordered, or stable only at another pressure or temperature. The main method is r²SCAN. Every method takes the main one's 0 K lattice. The transport is semiclassical, and the scattering isn't calculated: all states are assumed to have equal paths. It's a mean over three axes at right angles, and has no lab check."], "members": [{"member": "BaRh2B2 (I4/mmm)", "r²SCAN": 2.4, "PBEsol": 2.3, "LAK": 2.6, "HSE06": 2.8, "r²SCAN with spin–orbit coupling": 2.3}, {"member": "BaRh2P2 (I4/mmm)", "note": "In HSE06 the program warned of a possible lower state, with a gap or unpaired spins, though true metals can get that warning too. None was searched for.", "r²SCAN": 0.93, "PBEsol": 0.92, "LAK": 0.97, "HSE06": 0.73, "r²SCAN with spin–orbit coupling": 0.76}, {"member": "BaRh2Ge2 (I4/mmm)", "r²SCAN": 0.86, "PBEsol": 0.8, "LAK": 0.84, "HSE06": 0.53, "r²SCAN with spin–orbit coupling": 0.81}, {"member": "BaRh2As2 (I4/mmm)", "note": "In HSE06 the program warned of a possible lower state, with a gap or unpaired spins, though true metals can get that warning too. None was searched for. In PBEsol the program warned that the magnetoresistance hadn't converged for some directions of the field.", "r²SCAN": 0.9, "PBEsol": 0.92, "LAK": 0.91, "HSE06": 0.55, "r²SCAN with spin–orbit coupling": 0.74}], "agreement": {"margin": 0.01, "all methods": {"on_each_member's_sign": {"agree": 4, "disagree": 0}, "on_each_pair's_order": {"agree": 3, "disagree": 2, "too_close_to_tell": 1}}, "PBEsol against r²SCAN": {"on_each_member's_sign": {"agree": 4, "disagree": 0}, "on_each_pair's_order": {"agree": 5, "disagree": 0, "too_close_to_tell": 1}, "mean_difference": -0.0375, "mean_absolute_difference_as_percent_of_the_mean_size": 3.7, "mean_absolute_difference_in_changes_between_members_as_percent_of_their_mean_size": 8.8}, "LAK against r²SCAN": {"on_each_member's_sign": {"agree": 4, "disagree": 0}, "on_each_pair's_order": {"agree": 6, "disagree": 0}, "mean_difference": 0.0575, "mean_absolute_difference_as_percent_of_the_mean_size": 5.3, "mean_absolute_difference_in_changes_between_members_as_percent_of_their_mean_size": 14.8}, "HSE06 against r²SCAN": {"on_each_member's_sign": {"agree": 4, "disagree": 0}, "on_each_pair's_order": {"agree": 6, "disagree": 0}, "mean_difference": -0.12, "mean_absolute_difference_as_percent_of_the_mean_size": 25.1, "mean_absolute_difference_in_changes_between_members_as_percent_of_their_mean_size": 51.2}, "r²SCAN with spin–orbit coupling against r²SCAN": {"on_each_member's_sign": {"agree": 4, "disagree": 0}, "on_each_pair's_order": {"agree": 4, "disagree": 2}, "mean_difference": -0.12, "mean_absolute_difference_as_percent_of_the_mean_size": 9.4, "mean_absolute_difference_in_changes_between_members_as_percent_of_their_mean_size": 9.0}}}]}